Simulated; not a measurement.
{"step": "CH2CHC* → CHCHC* + H*", "face": "Mo₃Si(110)", "about": "Part of a network of reactions for the thermal atomic layer deposition of Mo3Si on itself. The slab was cut from the crystal at rev-vdW-DF2's lattice (a = 4.891 Å), and is 6.7 Å thick, with its lowest 44% of atoms held and Si outermost. In rev-vdW-DF2 it had the lowest surface energy of 15 endings of 5 low-index faces that aren't polar, each in its smallest cell, at chemical potentials midway between those of the film's equilibria with its two neighbouring solids. In rev-vdW-DF2's tests of this slab with Cl, CO and an adatom, a finer k-mesh than the energies' moved an energy of adsorption by up to 0.008 eV (0.5%), a wider cell (where the site was the same) by 0.005 eV (0.3%), and more held layers by 0.05 eV (3.1%), where the percentages are of those energies' mean size.", "method": "Plane-wave PAW DFT in our DFT code. rev-vdW-DF2 made the structures and vibrations, from starts that learned potentials proposed, and r²SCAN+rVV10, optB88-vdW and RPBE are single points on those structures. optB88-vdW is close kin to rev-vdW-DF2, so their agreement shows little, and RPBE has no dispersion, so it binds large fragments too weakly. A star marks what is adsorbed. Each fragment is alone in its cell on a clean face, where a film that grows is crowded and rough. Energies are electronic, with no zero-point energy unless they say so. The slab is Mo48Si24, with its lowest 32 atoms held, in a cell of 1.35 nm² by 22.5 Å, with a dipole correction. Its k-mesh is 2×2 shifted for structures and 3×3 shifted for energies, which are extrapolated from a Gaussian smearing of 0.2 eV. Each energy had a search for lower electronic states. rev-vdW-DF2's also tested for a magnet, and the other methods have spin only where it found one. Wavenumbers are with the slab held still, so by the reduced mass the stretch of a bond to one of its atoms is too low, by up to about half where that atom is much the lighter. Reactants and products are each at their lowest found, and apart, from runs that aren't among those timed here. Atoms count as bonded within 1.22 times the sum of their covalent radii plus 0.1 Å, and hollows of different stacking aren't told apart.", "search": "The learned potential PET-MAD began 18 scans and 40 guesses with the bonds half made, and refined the lowest, which it also tried at 24 other places. Another learned potential climbed from 32 copies of the lowest tops. DFT tried 2 of the lowest paths, and a lower one may exist. Moves between sites and conformers are taken to be faster than the step. One calculator jumped between all these structures, which is the likely cause of any warning on its trajectory's energy.", "known_errors": ["Against 15 barriers of small molecules on Ru, Rh, Ir and NiAl, derived from measurements (three are those of functionals that match molecular beams, one of them RPBE), the mean absolute error was 0.41 eV (46% of the mean size) in rev-vdW-DF2, 0.50 (55%) in r²SCAN+rVV10, 0.35 (39%) in optB88-vdW and 0.16 (18%) in RPBE. On average rev-vdW-DF2 put the 7 from the gas 0.56 eV (77%) too low, the 5 splittings on the surface 0.29 eV (31%) too low and the 3 recombinations 0.28 eV (22%) too high. In rev-vdW-DF2, 29 differences between them of over 0.2 eV (0.87 on average) were 58% off, and 86% had the right sign. So rev-vdW-DF2 missed our pass mark (0.2 eV and 25%, with differences under 50% off and 85% right in sign). RPBE met it. Trends between faces are barely tested. No measured case had a halogen, a precursor or a large ligand, or was on Mo or a silicide.", "A random 162 steps were searched again on PET-MAD alone, about three times as hard and from another seed. In rev-vdW-DF2 its top was over 0.1 eV lower (about 14% of a typical barrier) in 24, and that much higher in 11. Only 10 of the lower ones were converged saddles that lead to the products, and those were at most 0.5 eV lower.", "As a test of the program alone, VASP made r²SCAN+rVV10 single points on the same structures for 1099 steps of smaller fragments without spin. Its barriers differed from our DFT code's by a mean 0.004 eV (0.6% of their mean size), and by at most 0.03."], "outcome": "The top is a saddle that was converged on DFT's forces, with a negative curvature along its mode. DFT relaxations from its two sides gave the structures before and after it. Those could stop at 0.05 eV/Å, so either may be a shelf and no true minimum.", "top_above_the_reactants_eV": {"rev-vdW-DF2": 0.77, "r²SCAN+rVV10": 0.82, "optB88-vdW": 0.86, "RPBE": 0.9, "range": "0.13 eV, 16% of their mean size (0.09 eV without RPBE)"}, "reaction_energy_eV": {"rev-vdW-DF2": 0.12, "r²SCAN+rVV10": 0.1, "optB88-vdW": 0.18, "RPBE": 0.27, "range": "0.17 eV, 101% of their mean size (0.08 eV without RPBE)", "signs": "agree"}, "rates": {"about": "By transition-state theory, at kT/h over the highest in free energy of the top and the two sides, with no tunnelling, diffusion or count of equivalent paths. Where two fragments meet, a constant is per site, and is to be multiplied by both coverages. The adsorbate's atoms vibrate harmonically on a rigid slab, with imaginary modes and those under 50 cm⁻¹ raised to that, which understates the entropy of what is loosely bound.", "°C": [200, 300, 400], "forward": {"rev-vdW-DF2_zero_point_change_to_the_top_eV": -0.14, "rev-vdW-DF2_prefactor_over_the_top_at_300_°C_per_s": "4.6e+12", "log10_rate_constant_per_s": {"rev-vdW-DF2": [5.9, 7.1, 8.0], "r²SCAN+rVV10": [5.4, 6.7, 7.7], "optB88-vdW": [4.9, 6.3, 7.3], "RPBE": [4.5, 6.0, 7.0], "range": [1.4, 1.1, 1.0], "range_without_RPBE": [1.0, 0.8, 0.7]}}, "backward": {"rev-vdW-DF2_zero_point_change_to_the_top_eV": -0.05, "rev-vdW-DF2_prefactor_over_the_top_at_300_°C_per_s": "8.6e+12", "log10_rate_constant_per_s": {"rev-vdW-DF2": [6.4, 7.6, 8.4], "r²SCAN+rVV10": [5.8, 7.1, 8.0], "optB88-vdW": [6.1, 7.3, 8.2], "RPBE": [6.7, 7.8, 8.6], "range": [0.9, 0.7, 0.6], "range_without_RPBE": [0.6, 0.5, 0.4]}}}, "in_rev-vdW-DF2": {"apart": {"CH2CHC*": "C to 2 Mo and 1 Si; C to 1 Mo; C to 1 Si", "CHCHC*": "C to 2 Mo and 1 Si; C to 1 Mo; C to 1 Mo and 1 Si", "H*": "H to 3 Mo"}, "along_the_path": {"before": {"eV_against_the_top_on_the_structures_mesh": -0.75, "parting_C4–H5_Å": 1.1, "bonded": "C to 2 Mo and 1 Si; C to 1 Mo; C to 1 Si"}, "top": {"eV_against_the_top_on_the_structures_mesh": 0.0, "parting_C4–H5_Å": 1.43, "bonded": "C to 2 Mo and 1 Si; C to 1 Mo; C to 1 Mo and 1 Si; H to 1 Mo"}, "after": {"eV_against_the_top_on_the_structures_mesh": -0.65, "parting_C4–H5_Å": 2.39, "bonded": "C to 2 Mo and 1 Si; C to 1 Mo; C to 1 Mo and 1 Si; H to 3 Mo"}}, "at_the_top": {"bonds_to_the_slab_Å": {"C1–Si(s)": [1.88], "C1–Mo(s)": [2.08, 2.33], "C2–Mo(s)": [2.27], "C4–Si(s)": [1.91], "C4–Mo(s)": [2.33], "H5–Mo(s)": [1.84]}, "own_bonds_Å": {"C1–C2": 1.42, "C2–H3": 1.09, "C2–C4": 1.45, "C4–H6": 1.1}, "bader_charge_e": -1.95, "bader_charges_e": {"C1": -1.13, "C2": -0.11, "H3": 0.06, "C4": -0.76, "H5": -0.08, "H6": 0.07}, "work_function_eV": {"clean": 4.7, "with_it": 4.48}, "d_band_centre_of_the_bonded_atoms_when_clean_eV": -0.28, "largest_move_of_a_slab_atom_Å": 0.19, "wavenumbers_cm-1": "835i 266 326 370 450 479 511 690 725 813 943 987 1159 1178 1313 1545 2999 3040", "structure_Å": "C1 0.00 0.00 0.96; C2 0.32 1.17 1.71; H3 -0.34 1.56 2.49; C4 1.55 1.85 1.35; H5 1.28 2.91 0.44; H6 1.99 2.58 2.04; Mo(s) 0.89 -1.14 -0.54; Mo(s) 0.05 1.86 -0.44; Si(s) -1.60 -0.39 0.05; Si(s) 2.63 0.92 0.07"}}, "run_times": ["a search for a fragment's poses with the learned potential PET-MAD (78 atoms): 343 s on 16 vCPUs (AMD EPYC).", "a search for a step's saddles with the learned potential PET-MAD (78 atoms): 742 s on 16 vCPUs (AMD EPYC).", "rev-vdW-DF2 search for a saddle and its ends in our DFT code, with the learned potential PET-MAD choosing the steps (78 atoms): 510 s on 16 vCPUs (AMD EPYC).", "rev-vdW-DF2 relaxation of a slab in our DFT code (72 atoms): 31 s on 16 vCPUs (AMD EPYC).", "rev-vdW-DF2 single point on a slab in our DFT code, with a search for lower electronic states, 3 runs (72 to 78 atoms): 19 to 283 s each on 16 vCPUs (AMD EPYC).", "r²SCAN+rVV10 single point on a slab in our DFT code, with a search for lower electronic states, 2 runs (72 to 78 atoms): 95 to 235 s each on 16 vCPUs (AMD EPYC, Intel Xeon).", "optB88-vdW single point on a slab in our DFT code, with a search for lower electronic states, 2 runs (72 to 78 atoms): 30 to 54 s each on 16 vCPUs (AMD EPYC).", "RPBE single point on a slab in our DFT code, with a search for lower electronic states, 2 runs (72 to 78 atoms): 39 s each on 16 vCPUs (AMD EPYC).", "searches for saddles and their ends with a learned potential, and not DFT (78 atoms): 6 s on one shared H100.", "rev-vdW-DF2 force constants of an adsorbate by finite differences in our DFT code (78 atoms): 467 s on 16 vCPUs (AMD EPYC)."]}